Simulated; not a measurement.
{"material": "amorphous Si₆₄B₃₆ oxide", "family": "silicate glasses and oxynitrides", "design": {"base": "Si", "second": "B", "second_percent": 36, "third": null, "third_percent": 0, "fourth": null, "fourth_percent": 0, "nitrogen": 0}, "nominal_atomic_percent": {"B": 12.77, "O": 64.54, "Si": 22.7}, "method": "One cell of this glass, which learned potentials quenched from the melt and DFT then relaxed. One cell's values scatter about the glass's. Springs kept the hot anions from pairing. So fast a quench leaves more disorder than a real glass has, and the composition may really crystallise or unmix. VASP then calculated the cells in r²SCAN+rVV10 at one k-point, without spin. A cell counts as relaxed if no force is over 0.15 eV/Å. A learned potential proposes how the ions follow a strain or a field, and directions in which it slides are pinned. That can leave one cell's modulus a fifth too high. The moduli are Voigt's averages, an upper bound. Neighbours are counted within 1.32 times the cation's usual distance to its three nearest anions, and their means are over the cations. The mean bond length averages each kind of bond's median. The formation energy is from the elements' crystals and molecules, whose runs had their own cutoff and k-meshes, with no correction. The electrons' responses are plain r²SCAN's. The spectrum is of independent electrons on a finer mesh, with the empty bands raised by HSE06's shift. Tauc's line is fitted where α is 30,000 to 200,000 per cm, and no gap is given where it ends well below the cells' lowest transitions. The index is at 633 nm, from ε∞ in a finite field, with that spectrum's dispersion.", "check_against_measurements": {"summary": "Against measurements on dense films and bulk glasses of oxides and oxynitrides, this method's mean error, and its root-mean-square error in a change, were: density 1% low and 5% (45 cases); Young's modulus 18% low and 21% (29 cases); index 1% high and 3% (34 cases); dielectric constant κ 3% low and 37% (76 cases); Tauc gap 13% low and 23% (31 cases, and 1 with no value). Over amorphous materials of all sorts, they were 1% high and 2% for 50 bond lengths, and 1% high and 13% for 53 coordination numbers. No formation energy or thermal conductivity was compared.", "properties": {"density": {"bar": "met", "least_change_taken_as_resolved": "12%"}, "Young's modulus": {"bar": "missed, with an error in a change of 21% (23% among films), against a bar of 11% and 64% for predicting no change", "least_change_taken_as_resolved": "26%"}, "refractive index": {"bar": "missed, with an error in a change of 4.1% among films, against a bar of 3.5% and 19% for predicting no change", "least_change_taken_as_resolved": "7%"}, "dielectric constant κ": {"bar": "missed, with an error in a change of 37% (45% among films), against a bar of 15% and 90% for predicting no change", "least_change_taken_as_resolved": "57%"}, "Tauc gap": {"bar": "missed, with an error in a change of 23%, against a bar of 9% and 39% for predicting no change", "least_change_taken_as_resolved": "26%"}, "mean bond length": {"bar": "missed, with an error in a change of 2.7% among films, against a bar of 2% and 22% for predicting no change", "least_change_taken_as_resolved": "4%"}, "mean coordination number": {"bar": "missed, with an error in a change of 13% (15% among films), against a bar of 10% and 69% for predicting no change", "least_change_taken_as_resolved": "17%"}}}, "atoms_in_the_cell": {"B": 14, "O": 67, "Si": 23}, "density_g_per_cm3": 2.036, "youngs_modulus_gpa": 40.255, "mean_coordination": 3.595, "mean_bond_length_angstrom": 1.542, "formation_energy_ev_per_atom": -2.802, "static_dielectric_constant": 3.562, "refractive_index": 1.45, "tauc_gap_ev": 8.329, "bulk_modulus_gpa": 24.017, "shear_modulus_gpa": 16.489, "electronic_dielectric_constant": 2.081, "hse06_gap_between_levels_at_gamma_ev": 7.398, "failures": [], "structure_from_the_learned_potential": {"cubic_cell_side_angstrom": 11.498, "positions_angstrom": {"B": [[0.645, 5.866, 3.363], [10.951, 0.923, 3.373], [4.832, 10.827, 9.602], [5.873, 0.647, 2.949], [0.558, 7.484, 5.182], [8.616, 9.447, 1.621], [11.475, 7.156, 10.951], [10.128, 5.973, 7.443], [9.489, 7.443, 5.586], [4.139, 4.621, 11.15], [1.881, 3.593, 2.743], [2.718, 10.12, 2.13], [0.548, 6.536, 8.635], [10.229, 10.912, 6.988]], "O": [[5.672, 11.254, 10.611], [1.533, 8.361, 5.591], [3.033, 3.545, 3.459], [4.374, 6.325, 8.78], [2.242, 11.388, 1.956], [11.26, 0.771, 2.053], [1.851, 6.295, 8.841], [1.617, 2.568, 1.881], [1.714, 11.002, 5.938], [8.376, 1.869, 8.446], [3.49, 10.777, 9.833], [10.848, 0.491, 6.586], [4.52, 2.714, 5.3], [4.475, 3.627, 0.503], [0.991, 6.292, 4.613], [6.044, 7.907, 10.415], [8.031, 10.516, 4.602], [1.222, 1.088, 11.325], [1.232, 7.064, 0.018], [8.156, 0.947, 10.863], [7.794, 9.183, 0.546], [11.381, 6.739, 2.625], [7.16, 4.159, 0.894], [11.466, 6.304, 7.419], [0.477, 1.124, 4.272], [9.292, 6.416, 6.482], [8.346, 5.767, 10.694], [5.331, 10.437, 8.398], [1.019, 4.658, 2.823], [6.935, 6.78, 1.157], [1.345, 9.465, 10.505], [6.193, 2.508, 7.131], [6.149, 1.761, 0.858], [2.839, 4.21, 7.597], [9.674, 9.89, 7.358], [2.049, 9.3, 7.98], [9.707, 5.153, 8.442], [6.095, 2.153, 9.751], [8.68, 10.729, 2.07], [5.582, 3.567, 2.874], [8.349, 7.963, 5.052], [10.735, 7.858, 5.196], [9.249, 3.382, 10.346], [10.413, 7.43, 0.226], [4.658, 1.242, 3.181], [10.615, 1.248, 9.792], [3.246, 4.399, 10.143], [3.881, 9.531, 6.229], [7.284, 4.262, 8.78], [7.1, 1.129, 3.364], [5.27, 8.685, 1.327], [9.171, 5.734, 1.75], [5.253, 0.251, 6.131], [5.907, 10.916, 2.37], [3.683, 1.746, 7.634], [6.484, 9.376, 6.357], [3.665, 9.835, 3.091], [9.672, 0.905, 3.821], [1.433, 2.522, 9.056], [2.297, 9.051, 1.388], [1.413, 2.151, 6.459], [11.247, 7.022, 9.621], [4.737, 5.837, 11.304], [3.496, 8.056, 10.646], [9.331, 8.453, 2.258], [6.111, 8.793, 3.855], [1.155, 0.01, 8.897]], "Si": [[7.268, 9.14, 4.967], [5.86, 3.312, 1.298], [1.247, 1.066, 1.437], [8.348, 0.065, 3.418], [7.904, 5.575, 0.751], [8.653, 4.683, 9.551], [2.334, 2.66, 7.702], [4.429, 2.771, 3.702], [6.526, 1.097, 10.92], [10.078, 7.086, 1.769], [6.968, 2.701, 8.493], [0.722, 1.27, 9.809], [9.136, 1.821, 9.895], [2.138, 8.396, 11.433], [2.055, 10.239, 9.284], [2.273, 9.538, 6.389], [4.898, 1.772, 6.541], [6.538, 8.169, 0.457], [0.777, 0.81, 5.828], [4.681, 7.051, 10.217], [3.09, 5.289, 8.78], [5.218, 10.258, 6.792], [5.21, 9.509, 2.714]]}}, "structure_relaxed_by_dft": {"cubic_cell_side_angstrom": 11.509, "positions_angstrom": {"B": [[0.644, 5.87, 3.365], [10.967, 0.92, 3.37], [4.84, 10.834, 9.614], [5.872, 0.655, 2.934], [0.56, 7.489, 5.195], [8.617, 9.457, 1.627], [11.482, 7.178, 10.96], [10.13, 5.991, 7.463], [9.494, 7.468, 5.604], [4.152, 4.618, 11.144], [1.887, 3.602, 2.745], [2.726, 10.13, 2.137], [0.551, 6.552, 8.645], [10.242, 10.901, 6.986]], "O": [[5.677, 11.256, 10.63], [1.533, 8.367, 5.607], [3.036, 3.551, 3.468], [4.376, 6.339, 8.775], [2.248, 11.395, 1.953], [11.281, 0.775, 2.049], [1.848, 6.289, 8.865], [1.624, 2.57, 1.89], [1.734, 11.005, 5.954], [8.389, 1.858, 8.465], [3.496, 10.773, 9.84], [10.871, 0.47, 6.594], [4.525, 2.705, 5.303], [4.486, 3.629, 0.496], [0.989, 6.299, 4.618], [6.043, 7.923, 10.42], [8.032, 10.545, 4.616], [1.244, 1.096, 11.334], [1.226, 7.079, 0.025], [8.166, 0.941, 10.884], [7.786, 9.198, 0.556], [11.374, 6.738, 2.635], [7.159, 4.165, 0.883], [11.475, 6.316, 7.43], [0.486, 1.094, 4.275], [9.282, 6.459, 6.522], [8.343, 5.773, 10.697], [5.344, 10.465, 8.403], [1.028, 4.671, 2.819], [6.931, 6.791, 1.146], [1.345, 9.476, 10.525], [6.201, 2.485, 7.143], [6.161, 1.76, 0.865], [2.834, 4.215, 7.589], [9.68, 9.88, 7.342], [2.041, 9.302, 7.998], [9.718, 5.156, 8.456], [6.108, 2.141, 9.764], [8.682, 10.738, 2.085], [5.583, 3.577, 2.872], [8.364, 7.989, 5.048], [10.746, 7.862, 5.215], [9.249, 3.382, 10.357], [10.418, 7.438, 0.231], [4.658, 1.257, 3.169], [10.633, 1.254, 9.816], [3.269, 4.392, 10.126], [3.889, 9.524, 6.254], [7.29, 4.253, 8.786], [7.101, 1.131, 3.358], [5.267, 8.694, 1.328], [9.167, 5.741, 1.745], [5.242, 0.242, 6.123], [5.897, 10.934, 2.352], [3.686, 1.746, 7.642], [6.493, 9.387, 6.365], [3.672, 9.845, 3.105], [9.683, 0.915, 3.813], [1.433, 2.527, 9.059], [2.315, 9.057, 1.393], [1.416, 2.143, 6.463], [11.259, 7.056, 9.626], [4.743, 5.841, 11.295], [3.494, 8.06, 10.653], [9.332, 8.458, 2.259], [6.13, 8.825, 3.85], [1.165, 0.016, 8.911]], "Si": [[7.279, 9.161, 4.974], [5.866, 3.312, 1.297], [1.262, 1.069, 1.438], [8.357, 0.075, 3.427], [7.901, 5.583, 0.743], [8.659, 4.684, 9.558], [2.336, 2.661, 7.705], [4.432, 2.781, 3.705], [6.533, 1.087, 10.939], [10.079, 7.092, 1.772], [6.978, 2.689, 8.503], [0.732, 1.276, 9.824], [9.149, 1.815, 9.917], [2.141, 8.404, 11.451], [2.055, 10.246, 9.301], [2.28, 9.537, 6.408], [4.901, 1.764, 6.545], [6.534, 8.185, 0.451], [0.787, 0.796, 5.832], [4.682, 7.063, 10.216], [3.095, 5.296, 8.773], [5.224, 10.266, 6.801], [5.214, 9.524, 2.712]]}}, "run_times": ["melt and quench on the learned potential PET-MAD-S 1.6 (with VASP's single points, to correct its pressure), 6 runs (96 to 104 atoms): 3,154 to 7,059 s each on 4 vCPUs (AMD EPYC, Intel Xeon).", "r²SCAN+rVV10 relaxation in VASP, 6 runs (96 to 104 atoms): 318 to 580 s each on 16 vCPUs (AMD EPYC).", "r²SCAN response to a field in VASP, 4 runs (96 to 104 atoms): 840 to 1,787 s each on 16 vCPUs (AMD EPYC).", "r²SCAN response to a field in VASP (again, by damped steps, as the Born charges had missed their sum rule), 4 runs (96 to 104 atoms): 1,014 to 2,680 s each on 16 vCPUs (AMD EPYC, Intel Xeon).", "r²SCAN+rVV10 force constants in VASP, 4 runs (96 to 104 atoms): 295 to 624 s each on 16 vCPUs (AMD EPYC).", "r²SCAN+rVV10 elastic constants in VASP, 6 runs (96 to 104 atoms): 568 to 901 s each on 16 vCPUs (AMD EPYC, Intel Xeon).", "HSE06 levels in VASP, 4 runs (96 to 104 atoms): 101 to 163 s each on 16 vCPUs (AMD EPYC, Intel Xeon).", "r²SCAN optical spectrum in VASP, 4 runs (96 to 104 atoms): 380 to 690 s each on 16 vCPUs (AMD EPYC, Intel Xeon)."]}